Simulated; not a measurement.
{"formula": "Sr2Co0.75Ca0.25WO6", "space_group": "P-1", "property": "random alloy", "of": {"alloy": "Sr2Co1-xCaxWO6", "x": 0.25}, "method": {"name": "r²SCAN+U (U = 2.3 eV on Co and 3 eV on W) on a special quasirandom cell of 120 atoms, at 0 K and without the entropy of mixing; the gap is HSE06's without spin–orbit coupling, from that cell's highest filled level to its lowest empty one", "program": "The DFT code, and icet 4.0 for the arrangement", "known_error": "In our tests on 44 magnetic insulators of 3d metals, HSE06 missed the measured gap, mostly an edge of absorption, by 0.7 eV on average, and was usually too wide."}, "notes": ["The gap is that of one small arrangement, whose outermost levels may lie on a few atoms, so it can differ in a larger cell.", "In our tests two codes' mixing energies differed by up to 1.3 meV per atom, which here would be 0.07 eV in the interaction parameter.", "r²SCAN+U can choose the wrong magnetic order for an end member, or give one to a crystal that really has none.", "The cell holds only 3 Ca atoms, so it is a rough stand-in for a random alloy.", "The distances are means over each shared site's 6 nearest atoms.", "The formation energy is relative to fcc Sr (ferromagnetic in r²SCAN, unlike the real metal; the moments lower that metal by about 8 meV per Sr atom), fcc Ca, Co's fitted energy, W's fitted energy and O₂'s fitted energy."], "structure": {"cell": {"a": 5.66, "b": 5.659, "c": 5.668, "alpha": 119.86, "beta": 90.13, "gamma": 120.06}, "sites": [["Sr", "2i", 0.2511, 0.4993, 0.7471], [{"Co": 0.75, "Ca": 0.25}, "1a", 0, 0, 0], ["W", "1f", 0.5, 0, 0.5], ["O", "2i", 0.2296, 0.9899, 0.7016], ["O", "2i", 0.2633, 0.9406, 0.2051], ["O", "2i", 0.297, 0.5279, 0.293]], "relaxed_in": "r²SCAN+U", "starting_structure": "one between the relaxed Sr2CoWO6 and Sr2CaWO6, both begun in the structure of Sr2CoWO6, which is a calculated one from the Materials Project"}, "values": {"band_gap_eV": 3.42, "mixing_energy_meV_per_atom": 5.6, "interaction_parameter_eV_per_shared_site": 0.298, "formation_energy_eV_per_atom": -2.73, "net_spin_moment_μB_per_atom": null, "mean_sizes_of_spin_moments_in_atomic_spheres_μB": {"Co": 2.63}, "density_g_per_cm3": 6.59, "volume_Å3_per_atom": 12.84, "volume_above_vegards_law_percent": 0.0, "mean_nearest_neighbour_distances_Å": {"Co–O": 2.11, "Ca–O": 2.24}}, "ground_state": {"method": "r²SCAN+U", "program": "dft", "energy_above_hull_meV_per_atom": 8}, "notes_on_the_results": {"notes": ["By a learned potential, Sr2CaWO6 would distort in this structure and gain 5 meV per atom. Its energy and volume leave that out, while the alloy's cell was free to distort, so the mixing energy may be too low, and the departure from Vegard's law may be the distortion's.", "The cell's spins were started in the antiferromagnetic order that was found for Sr2CoWO6, with its ions' orbitals filled as in the end members. No other start was tried, so a lower state may exist, and a real alloy's spins may be disordered. The mixing energy is taken from each end member's own lowest state, which for Sr2CaWO6 has no moments.", "The cell's net moment of 0.03 μB per atom doesn't count as a value, since it depends on how this one arrangement shares the atoms between the two directions of spin.", "The structure is the supercell's average, in Sr2CoWO6's symmetry, and the atoms lie up to 0.41 Å from its sites. A learned potential took the relaxation's first steps, and DFT finished it."]}, "run_times": {"this_property": ["The learned potential PET-OMat, first guess at the structure, which DFT may not use (10 atoms): 9 s on 4 vCPUs (Intel Xeon).", "r²SCAN+U single point (10 atoms, 4×4×4 k-mesh, spin-polarised): 15 s on 4 vCPUs (AMD EPYC).", "r²SCAN+U search for the lowest filling of the orbitals, 3 runs (spin-polarised, light settings): from 16 s (20 atoms, 12 k-points) to 66 s (10 atoms, 3×3×3 k-mesh) on 4 vCPUs (AMD EPYC), summing to 2.2 min.", "r²SCAN+U single point, 8 runs: from 8 s (10 atoms, 4×4×4 k-mesh, light settings) to 17 s (10 atoms, 4×4×4 k-mesh, spin-polarised) on 4 vCPUs (AMD EPYC), summing to 1.7 min.", "r²SCAN+U single point, 7 runs (20 atoms, 32 k-points, spin-polarised, light settings): 8 to 13 s each on 16 vCPUs (AMD EPYC), summing to 73 s.", "r²SCAN+U relaxation (10 atoms, 4×4×4 k-mesh, spin-polarised, 10 steps): 40 s on 4 vCPUs (AMD EPYC).", "r²SCAN+U relaxation, 5 runs (spin-polarised): from 10 s (10 atoms, 4×4×4 k-mesh, 2 steps) to 65 s (20 atoms, 196 k-points, 4 steps) on 16 vCPUs (AMD EPYC), summing to 2.6 min.", "r²SCAN+U single point with band energies, 3 runs (20 atoms, spin-polarised): from 11 s (24 k-points, bands at 13 k-points) to 51 s (196 k-points, bands at 155 k-points) on 16 vCPUs (AMD EPYC), summing to 90 s.", "r²SCAN+U+SOC single point with band energies (20 atoms, 24 k-points, bands at 13 k-points): 93 s on 16 vCPUs (AMD EPYC).", "The learned potential PET-MAD, first guess at the structure, which DFT may not use (20 atoms): 19 s on 4 vCPUs (AMD EPYC).", "r²SCAN+U single point, 4 runs: from 9 s (20 atoms, 32 k-points, spin-polarised) to 17 min (120 atoms, 36 k-points, spin-polarised) on 16 vCPUs (AMD EPYC), summing to 18 min.", "r²SCAN+U relaxation, 4 runs: from 10 s (20 atoms, 24 k-points, 5 steps) to 4.1 min (120 atoms, 8 k-points, spin-polarised, 5 steps) on 16 vCPUs (AMD EPYC), summing to 4.8 min.", "r²SCAN+U single point with band energies, 5 runs: from 12 s (10 atoms, 7×7×7 k-mesh, bands at 45 k-points) to 27 min (120 atoms, 36 k-points, bands at 63 k-points, spin-polarised) on 16 vCPUs (AMD EPYC), summing to 46 min.", "The learned potential PET-OMat, relaxations of the shaken end members, with the choice of their supercell (120 atoms): 3.4 min on 4 vCPUs (AMD EPYC).", "icet and the learned potential PET-OMat, search for a special quasirandom structure, and its relaxation to start DFT from (120 atoms): 1.7 min on 4 vCPUs (AMD EPYC).", "HSE06 single point with band energies (120 atoms, 4 k-points, bands at 1 k-point, spin-polarised): 6.2 min on 32 vCPUs (AMD EPYC).", "Together these used 24 vCPU-hours.", "Of these, the runs added for a random alloy's supercell (methods run: a learned potential, r²SCAN+U, HSE06) used 24 vCPU-hours.", "A calculation may also rest on runs that weren't added for it.", "Its runs, timed or not, include those on its pure end members."]}}